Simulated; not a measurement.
{"formula": "Tl2Te3", "space_group": "Cc", "property": "relaxed structure and ground state", "method": {"name": "optB88-vdW", "program": "VASP 6.6.1", "in_general": "The crystal is relaxed with density functional theory in VASP, a plane-wave PAW code, using optB88-vdW, a nonlocal van der Waals functional, with spin. DFT starts from a learned potential's guess (PET-MAD or PET-OMat) where that lies near the starting structure, and from the starting structure too where the guess goes far. A few collinear magnetic orders are tried wherever a moment survives, and the relaxation keeps the starting symmetry unless such an order lowers it. All this is at 0 K, for perfectly ordered crystals, without zero-point energy, spin–orbit coupling or a Hubbard U. VASP gives the energies, forces and stresses, and our own optimiser moves the atoms and the cell, with the stress corrected for the finite cutoff.", "caveats": ["Spin–orbit coupling, which is left out, may narrow or close this gap. In our tests on 202 insulators with thallium, pooled over methods from PBE and r²SCAN to hybrids and G₀W₀, it took 0.15 eV off the gap in the median, and up to 1.0."]}, "values": {"volume_Å3_per_atom": 36.05, "density_g_per_cm3": 7.29, "formation_energy_eV_per_atom": -0.156, "band_gap_eV": 0.39, "least_direct_gap_eV": 0.65, "magnetic_order": "none"}, "structure": {"cell": {"a": 12.066, "b": 6.815, "c": 10.396, "beta": 122.5}, "sites": [["Tl", "4a", 0, 0.0126, 0], ["Tl", "4a", 0.0741, 0.4161, 0.7423], ["Te", "4a", 0.265, 0.2312, 0.5211], ["Te", "4a", 0.2852, 0.3534, 0.1382], ["Te", "4a", 0.3282, 0.0486, 0.8039]], "relaxed_in": "optB88-vdW", "starting_structure": "a calculated one from the Materials Project", "before_relaxation": {"space_group": "Cc", "cell": {"a": 12.097, "b": 6.817, "c": 10.457, "beta": 122.33}, "sites": [["Tl", "4a", 0, 0.005, 0], ["Tl", "4a", 0.0784, 0.4161, 0.7489], ["Te", "4a", 0.2714, 0.2302, 0.5261], ["Te", "4a", 0.2907, 0.3603, 0.1401], ["Te", "4a", 0.3293, 0.0441, 0.7971]]}}, "notes_on_the_results": {"notes": ["Relaxed Tl₂Te₃: space group Cc, 10 atoms in the primitive cell, 36.05 Å³ per atom, 7.29 g/cm³", "Neighbours: Tl1 has 7 Te at 3.35 to 3.74 Å and 1 Tl at 3.64 Å [1 more Te at 4.15 Å]. Tl2 has 8 Te at 3.47 to 3.89 Å and 1 Tl at 3.64 Å [1 more Te at 4.23 Å]. Te1 has 3 Te (1 at 2.89, 1 at 3.04 and 1 at 3.34 Å) and 4 Tl at 3.44 to 3.82 Å. Te2 has 2 Te at 3.04 and 3.13 Å and 6 Tl at 3.35 to 3.74 Å. Te3 has 3 Te (1 at 2.89, 1 at 3.13 and 1 at 3.34 Å) and 5 Tl at 3.47 to 3.89 Å.", "DFT ends in this structure both from the starting structure and from a learned potential's guess.", "Formation energy: −0.156 eV per atom, from hcp Tl (space group P6_3/mmc) and trigonal Te (space group P3_121).", "Magnetism: no moments survive from a start with parallel spins.", "Band gap (optB88-vdW): 0.39 eV, indirect, from a point near k = (0.42, 0, −0.56) to a point near k = (0, 0.43, 0). The least direct gap is 0.65 eV, at a point near k = (0.15, 0.54, −0.01). Spin–orbit coupling, which is left out, may narrow or close this gap. In our tests on 202 insulators with thallium, pooled over methods from PBE and r²SCAN to hybrids and G₀W₀, it took 0.15 eV off the gap in the median, and up to 1.0. Here k is in the reciprocal axes of the conventional cell."]}, "run_times": {"this_calculation": ["VASP, optB88-vdW single point, 2 runs (10 atoms, spin-polarised, light settings): 45 s (12 k-points) and 52 s (15 k-points) on 16 vCPUs.", "The learned potential PET-OMat, finite-difference Hessian to precondition DFT's relaxation, 5 runs (10 atoms): 9 to 11 s each on 4 vCPUs (Intel Xeon), summing to 48 s.", "VASP, optB88-vdW relaxation, 5 runs (10 atoms): from 3.0 min (12 k-points, 5 steps) to 14 min (63 k-points, 11 steps) on 16 vCPUs, summing to 34 min.", "VASP, optB88-vdW single point with band energies (10 atoms, 60 k-points, bands at 236 k-points): 5.8 min on 16 vCPUs (Intel Xeon).", "Together these used 11 vCPU-hours."]}}